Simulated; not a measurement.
{"formula": "BaCa2MgSi2O8", "space_group": "P-3", "property": "orbital make-up of the electronic states", "method": {"name": "r²SCAN, with Löwdin's projections of the states", "program": "our DFT code", "known_error": "In our tests on 61 crystals, our DFT code and VASP agreed within 0.05 eV on a centre and 1 point on a share nine times in ten, but another choice of orbitals often changes a share by 10 to 60% of itself, and typically moves a centre by 0.1 eV, or by 0.3 for an early metal's d and 0.7 for a metal's p."}, "notes": ["Our DFT code projects the states on free atoms' orbitals, made orthogonal by Löwdin's method, and our own script averages over energy, so counts and shares are approximate.", "A shell's centre is the mean energy of the middle 80% of its filled states, over all its element's atoms, and its marks are the means around their 10% and 90% points. Its count includes its share of the bonds, so a formally empty shell has one too.", "What a shell has below the lowest energy that is counted, as in the 2s bands of N, O and F, is left out, so its count can be short.", "Energies are from the valence-band top, and states are counted down to −12 eV, or −17 for Ba 5p. A shell may have gaps between its marks, so its centre is a mean and needn't be a level. Weight in a distant band can pull a mark far out, and the centre too.", "The shares of the highest filled and the lowest empty state are means over any states that are degenerate with them. Those within 0.3 eV can differ, since a flatter band nearby can outweigh that state.", "The empty d shells of Ba and Ca are projected on for the shares, and not for the counts.", "The d shells of Ba and Ca are wide enough to take in part of the neighbours' states, so their weight in the filled states can be too high.", "These states are calculated without spin–orbit coupling, which would split Ba 5p.", "The remaining notes are on the crystal's structure and ground state.", "The gap in r²SCAN is typically 20 to 30% too narrow, by our tests."], "caution": "Some of these results are doubtful; see the notes after them.", "values": {"filled_shells": {"Ba 5p": {"electrons_per_atom": 5.9, "centre_eV": -10.02, "lower_mark_eV": -10.1, "upper_mark_eV": -8.9}, "Si 3p": {"electrons_per_atom": 0.9, "centre_eV": -3.54, "lower_mark_eV": -4.5, "upper_mark_eV": -1.8}, "O 2p": {"electrons_per_atom": 5.3, "centre_eV": -2.02, "lower_mark_eV": -4.6, "upper_mark_eV": -0.4}}, "shares_within_0.3_eV_of_the_valence_band_top_percent": {"O 2p": 95, "Ca 3d": 2, "Ba 5d": 1, "the rest": 2}, "shares_within_0.3_eV_of_the_conduction_band_bottom_percent": {"Ba 5d": 9, "O 2p": 3, "Si 3p": 2, "Ca 3d": 1, "the rest": 85}, "shares_of_the_highest_filled_state_percent": {"O 2p": 96, "Ca 3d": 1, "the rest": 2}, "shares_of_the_lowest_empty_state_percent": {"Ba 5d": 8, "Si 3p": 1, "O 2p": 1, "the rest": 89}}, "structure": {"cell": {"a": 5.426, "c": 6.8}, "sites": [["Ba", "1a", 0, 0, 0], ["Ca", "2d", "1/3", "2/3", 0.3407], ["Mg", "1b", 0, 0, 0.5], ["Si", "2d", "1/3", "2/3", 0.7727], ["O", "2d", "1/3", "2/3", 0.0084], ["O", "6g", 0.1163, 0.3544, 0.6752]], "relaxed_in": "r²SCAN", "starting_structure": "a measured one from the Crystallography Open Database"}, "ground_state": {"method": "r²SCAN", "program": "our DFT code", "energy_above_hull_meV_per_atom": 0, "magnetic_order": "none"}, "notes_on_the_results": {"notes": ["The highest energy at which Ba 5p holds most of the states is −9.92 eV, and the next band begins 3.40 eV above that.", "The rest of the states lies in shells that aren't named, such as most elements' outer s, or in no orbital, as between the atoms. At the conduction-band bottom it is so large that the named shells are a poor description. Most metals' empty p shells aren't projected on, so their neighbours' counts and shares take in part of that weight.", "The remaining notes are on the crystal's structure and ground state.", "Learned potentials relaxed some other structures of this formula and put them higher, and DFT didn't calculate them, so one may still be lower."]}, "run_times": {"this_property": ["Our DFT code, r²SCAN single point with density of states, 2 runs (14 atoms, 144 k-points, 1,152-point k-mesh for the density of states): 8 s each on 16 vCPUs (AMD EPYC).", "Of these, the runs added for the analysis of the shells used 2.1 vCPU-minutes.", "Of these, the runs added for the analysis of the band edges used 2.1 vCPU-minutes."]}}